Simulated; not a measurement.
{"material": "amorphous Lu₀.₆Ga₀.₄O₁.₅ on 4H-SiC", "family": "amorphous insulators on GaN and silicon carbide", "design": {"channel": "4H-SiC", "host": "Lu", "guest": "Ga", "share": 0.4, "nitrogen": 0}, "what": "one cell of amorphous Lu₀.₆Ga₀.₄O₁.₅", "formula": "Ga17Lu25O63", "method": "Quenched from the melt with the learned potential PET-MAD, which also gave the vibrations, and relaxed with its cell in r²SCAN (our DFT code). The gap with vibrations is from one snapshot, so its difference from the gap at rest is noisy. A gap is at Γ. It passes over one filled level for every 20 anions, and up to as many empty ones that are spread over fewer than ten atoms. The optical permittivity is from r²SCAN in VASP.", "check_against_measurements": {"summary": "Barriers for holes were compared with 18 photoemission values from three groups, mostly of simple oxides on GaN. A change of insulator within one group's values was 0.63 eV off, against 1.03 eV for predicting no change, but among the metal oxides alone it was hardly better than predicting no change. Barriers for electrons failed the same check (1.6 eV off, no better than no change), and oxynitrides, the interface's own dipole and the other properties are unchecked.", "properties": {"barrier for holes": {"bar": "missed, with an error in a change of 0.63 eV, where 0.5 was allowed and predicting no change gives 1.03", "least_change_taken_as_resolved": "0.65 eV"}}, "failed": {"barrier for electrons": "an error in a change of 1.63 eV, against a bar of 0.50 and 1.60 for predicting no change"}}, "known_limit": "Against 12 measured cases on GaN and SiC, ten of this method's conduction edges were within about 0.8 eV, as often high as low. MgO's was about 3 eV too low, and that of an oxide of Al and Ti 1.5 eV too high. So a change in the barrier for electrons between insulators was no better than predicting none.", "caveats": ["By our own rule, a cell is partly crystallised if its cations' strongest Bragg peak is over half a perfect crystal's. Glassy ones have 0.15 to 0.4 of it, and some lie between.", "The hybrid's gaps of these glasses can miss those of real films by about 2 eV either way. Silica's is 9.9 eV against a measured 8.9 (Afanas'ev and Stesmans, 2000), and MgO's barriers on GaN are 2.3 eV for holes and 0.1 for electrons, against a measured 1.2 and 2.8 (Supardan and colleagues, 2019)."], "quench_ps": 14.1, "partly_crystallised": false, "density_g_cm3": 7.754, "optical_permittivity_zz": 3.561, "gap_ev": {"r2scan": 3.273, "hse06": 4.456, "dielectric_dependent_pbe0": 5.491, "dielectric_dependent_pbe0_with_vibrations": 5.345}, "cations": {"Ga": {"anions_around": 4.176, "median_bond_angstrom": 1.865}, "Lu": {"anions_around": 6.32, "median_bond_angstrom": 2.235}}, "largest_force_left_ev_angstrom": 0.038, "structure_from_learned_potential": {"lattice_angstrom": [[11.216, 0.0, 0.0], [0.0, 11.216, 0.0], [0.0, 0.0, 11.216]], "sites_fractional": [["Ga", 0.6714, 0.3592, 0.2928], ["O", 0.6332, 0.4009, 0.4494], ["O", 0.6465, 0.7994, 0.7742], ["Ga", 0.5047, 0.1544, 0.8802], ["Lu", 0.7401, 0.5709, 0.456], ["O", 0.7882, 0.7621, 0.5634], ["O", 0.4077, 0.4465, 0.7042], ["Lu", 0.0262, 0.6985, 0.6349], ["O", 0.862, 0.202, 0.7842], ["O", 0.7062, 0.2017, 0.2722], ["O", 0.6577, 0.637, 0.1227], ["O", 0.2303, 0.1163, 0.4686], ["O", 0.893, 0.4603, 0.047], ["O", 0.0353, 0.8097, 0.4687], ["Lu", 0.149, 0.8471, 0.1215], ["Ga", 0.1625, 0.9194, 0.8317], ["Lu", 0.2696, 0.6479, 0.8632], ["O", 0.6715, 0.3704, 0.7244], ["Ga", 0.6958, 0.8786, 0.64], ["Lu", 0.45, 0.6609, 0.5237], ["O", 0.6148, 0.602, 0.605], ["Ga", 0.111, 0.3736, 0.86], ["Lu", 0.4262, 0.9342, 0.0519], ["Lu", 0.7923, 0.3066, 0.9283], ["O", 0.1285, 0.5874, 0.7518], ["O", 0.5576, 0.149, 0.5229], ["O", 0.4119, 0.9752, 0.366], ["Lu", 0.2856, 0.0954, 0.2824], ["O", 0.0623, 0.0842, 0.6175], ["O", 0.328, 0.5491, 0.1838], ["O", 0.9249, 0.0495, 0.3938], ["O", 0.1182, 0.5867, 0.5006], ["Ga", 0.4683, 0.0126, 0.5165], ["Ga", 0.3778, 0.3674, 0.8524], ["O", 0.4871, 0.6887, 0.9358], ["Lu", 0.9549, 0.5998, 0.9079], ["O", 0.4997, 0.4436, 0.9331], ["O", 0.8745, 0.2339, 0.5382], ["O", 0.6327, 0.2056, 0.9634], ["Lu", 0.4452, 0.86, 0.7577], ["Ga", 0.1376, 0.7009, 0.3914], ["O", 0.1092, 0.4435, 0.2145], ["Ga", 0.9077, 0.8913, 0.0124], ["Lu", 0.8606, 0.8653, 0.4176], ["Lu", 0.4939, 0.5526, 0.0877], ["Lu", 0.5504, 0.5633, 0.791], ["O", 0.2864, 0.7683, 0.4395], ["Ga", 0.1722, 0.5725, 0.1386], ["O", 0.1006, 0.6936, 0.2358], ["O", 0.388, 0.6851, 0.7048], ["Lu", 0.2266, 0.4731, 0.6081], ["Lu", 0.2709, 0.4198, 0.3261], ["Ga", 0.6453, 0.8079, 0.2672], ["Lu", 0.7336, 0.119, 0.4349], ["O", 0.2105, 0.0775, 0.8366], ["O", 0.3459, 0.9837, 0.6307], ["O", 0.1376, 0.8474, 0.6893], ["O", 0.2493, 0.0339, 0.0929], ["O", 0.4973, 0.9939, 0.8838], ["O", 0.4968, 0.0959, 0.1375], ["O", 0.2955, 0.8421, 0.8983], ["O", 0.4297, 0.2238, 0.7501], ["O", 0.5224, 0.7306, 0.3494], ["O", 0.5437, 0.8781, 0.5776], ["O", 0.7331, 0.587, 0.8534], ["O", 0.7816, 0.7166, 0.3205], ["O", 0.802, 0.4611, 0.2996], ["O", 0.3681, 0.5021, 0.4723], ["Lu", 0.9918, 0.3141, 0.1362], ["O", 0.3747, 0.2343, 0.9768], ["O", 0.6994, 0.9478, 0.3478], ["Lu", 0.0537, 0.2064, 0.4563], ["Lu", 0.6789, 0.7659, 0.9701], ["O", 0.1299, 0.6579, 0.0044], ["O", 0.1571, 0.9457, 0.3031], ["Lu", 0.1816, 0.9328, 0.5172], ["O", 0.3336, 0.8113, 0.1654], ["O", 0.5581, 0.3842, 0.1734], ["O", 0.9552, 0.4187, 0.8266], ["O", 0.8504, 0.2029, 0.0705], ["O", 0.1697, 0.3492, 0.4754], ["O", 0.1044, 0.264, 0.988], ["O", 0.8695, 0.728, 0.0295], ["Ga", 0.4627, 0.2561, 0.1293], ["Lu", 0.8313, 0.5967, 0.1701], ["O", 0.2488, 0.4551, 0.9151], ["O", 0.9068, 0.7263, 0.7763], ["Lu", 0.5368, 0.3335, 0.6011], ["O", 0.0574, 0.908, 0.955], ["Ga", 0.2222, 0.1511, 0.9827], ["O", 0.7654, 0.9504, 0.9779], ["Ga", 0.0187, 0.0323, 0.2623], ["Ga", 0.9056, 0.1082, 0.6625], ["Lu", 0.6957, 0.0843, 0.1063], ["Ga", 0.7718, 0.6571, 0.7052], ["O", 0.7956, 0.0007, 0.5983], ["O", 0.3448, 0.27, 0.2437], ["O", 0.9553, 0.917, 0.1709], ["O", 0.5965, 0.8731, 0.1241], ["Ga", 0.3857, 0.8191, 0.3165], ["O", 0.8626, 0.5466, 0.5996], ["O", 0.1784, 0.3198, 0.723], ["Lu", 0.2519, 0.1561, 0.6692], ["Lu", 0.8492, 0.3694, 0.6697], ["O", 0.08, 0.1847, 0.2594]]}, "structure_after_r2scan": {"lattice_angstrom": [[10.925, -0.038, -0.212], [-0.038, 11.423, -0.391], [-0.212, -0.391, 11.288]], "sites_fractional": [["Ga", 0.704, 0.354, 0.2756], ["O", 0.6641, 0.3923, 0.4348], ["O", 0.6529, 0.7706, 0.7758], ["Ga", 0.4862, 0.1328, 0.8743], ["Lu", 0.7487, 0.5726, 0.4579], ["O", 0.7752, 0.7613, 0.578], ["O", 0.412, 0.4403, 0.7094], ["Lu", 0.0452, 0.6953, 0.6402], ["O", 0.8537, 0.2236, 0.7844], ["O", 0.7377, 0.1966, 0.2694], ["O", 0.6791, 0.6082, 0.1093], ["O", 0.2026, 0.115, 0.4675], ["O", 0.9795, 0.5062, 0.0709], ["O", 0.025, 0.7968, 0.474], ["Lu", 0.1518, 0.8307, 0.1134], ["Ga", 0.1509, 0.917, 0.8429], ["Lu", 0.2901, 0.6402, 0.876], ["O", 0.6717, 0.3856, 0.7103], ["Ga", 0.6817, 0.8778, 0.6635], ["Lu", 0.4447, 0.6592, 0.5192], ["O", 0.6056, 0.5813, 0.5862], ["Ga", 0.1138, 0.3678, 0.8643], ["Lu", 0.434, 0.9306, 0.0533], ["Lu", 0.7328, 0.3289, 0.9018], ["O", 0.1401, 0.5867, 0.7548], ["O", 0.5491, 0.1622, 0.516], ["O", 0.4012, 0.9812, 0.3656], ["Lu", 0.2624, 0.0923, 0.2867], ["O", 0.0483, 0.0713, 0.6298], ["O", 0.328, 0.5367, 0.1797], ["O", 0.9233, 0.0409, 0.4061], ["O", 0.1472, 0.5923, 0.5034], ["Ga", 0.4678, 0.0208, 0.5177], ["Ga", 0.3989, 0.3596, 0.851], ["O", 0.4864, 0.6525, 0.9392], ["Lu", 0.9736, 0.6087, 0.911], ["O", 0.5439, 0.4207, 0.9234], ["O", 0.8694, 0.2334, 0.5452], ["O", 0.6365, 0.1776, 0.9228], ["Lu", 0.3844, 0.8685, 0.735], ["Ga", 0.1319, 0.6943, 0.3896], ["O", 0.1173, 0.4387, 0.2402], ["Ga", 0.8914, 0.8986, 0.0001], ["Lu", 0.8469, 0.8733, 0.453], ["Lu", 0.5055, 0.5301, 0.0858], ["Lu", 0.5632, 0.5607, 0.7764], ["O", 0.2791, 0.778, 0.4339], ["Ga", 0.1562, 0.556, 0.1402], ["O", 0.0845, 0.6879, 0.2343], ["O", 0.3905, 0.6817, 0.7004], ["Lu", 0.2329, 0.4669, 0.6132], ["Lu", 0.2867, 0.413, 0.3247], ["Ga", 0.6422, 0.8105, 0.2788], ["Lu", 0.7265, 0.1252, 0.4325], ["O", 0.2076, 0.0707, 0.8415], ["O", 0.3318, 1.0, 0.6128], ["O", 0.1666, 0.8512, 0.6902], ["O", 0.2597, 0.0365, 0.0944], ["O", 0.4731, 0.9761, 0.8733], ["O", 0.5304, 0.089, 0.1241], ["O", 0.2841, 0.834, 0.9093], ["O", 0.4097, 0.2159, 0.7582], ["O", 0.5182, 0.7315, 0.354], ["O", 0.5285, 0.8885, 0.5939], ["O", 0.7566, 0.5842, 0.8508], ["O", 0.7825, 0.7242, 0.3305], ["O", 0.8241, 0.4695, 0.2898], ["O", 0.3921, 0.4826, 0.4797], ["Lu", 0.9924, 0.3262, 0.1344], ["O", 0.3825, 0.2273, 0.9869], ["O", 0.6828, 0.9461, 0.3722], ["Lu", 0.0449, 0.2187, 0.454], ["Lu", 0.6766, 0.7473, 0.9772], ["O", 0.1525, 0.6567, 0.0109], ["O", 0.1248, 0.9414, 0.2809], ["Lu", 0.1589, 0.9397, 0.5108], ["O", 0.3349, 0.8174, 0.1655], ["O", 0.5647, 0.3687, 0.1748], ["O", 0.9613, 0.4307, 0.8386], ["O", 0.8169, 0.276, 0.0628], ["O", 0.178, 0.3498, 0.468], ["O", 0.109, 0.2646, 0.9898], ["O", 0.8795, 0.7423, 0.0412], ["Ga", 0.4679, 0.2364, 0.1399], ["Lu", 0.8597, 0.6136, 0.1818], ["O", 0.2658, 0.4436, 0.9108], ["O", 0.933, 0.7439, 0.786], ["Lu", 0.5375, 0.3592, 0.5666], ["O", 0.051, 0.9132, 0.9661], ["Ga", 0.2265, 0.1498, 0.9903], ["O", 0.7402, 0.937, 0.9533], ["Ga", 0.9888, 0.0364, 0.2591], ["Ga", 0.8935, 0.1166, 0.6698], ["Lu", 0.7235, 0.1052, 0.08], ["Ga", 0.7903, 0.6738, 0.7187], ["O", 0.7809, 0.9988, 0.6132], ["O", 0.3515, 0.2508, 0.2523], ["O", 0.8859, 0.0012, 0.1367], ["O", 0.5924, 0.8418, 0.1289], ["Ga", 0.3833, 0.8226, 0.319], ["O", 0.8773, 0.5571, 0.6055], ["O", 0.1476, 0.3207, 0.7085], ["Lu", 0.2307, 0.1546, 0.6777], ["Lu", 0.8593, 0.3811, 0.6741], ["O", 0.0604, 0.1863, 0.2608]]}, "run_times": ["r²SCAN and HSE06 on the channel's crystal in our DFT code (8 atoms): 8 s on 16 vCPUs (Intel Xeon).", "melt, quench and vibrations of the glass with PET-MAD, 6 runs (105 atoms): 1,722 to 3,261 s each on 4 vCPUs (AMD EPYC).", "r²SCAN relaxation of the glass in our DFT code, 6 runs (105 atoms): 235 to 914 s each on 16 vCPUs (Intel Xeon).", "levels of the glass in our DFT code, once with HSE06 and twice with dielectric-dependent PBE0, 6 runs (105 atoms): 415 to 1,125 s each on 16 vCPUs (AMD EPYC, Intel Xeon).", "melt and quench of the insulator on the channel with PET-MAD, 10 runs (280 atoms): 706 to 1,774 s each on 16 vCPUs (AMD EPYC, Intel Xeon).", "r²SCAN relaxation of the stack in our DFT code, 10 runs (376 atoms): 276 to 804 s each on 16 vCPUs (Intel Xeon)."]}